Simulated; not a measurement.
{"formula": "Li2NiMn2O6", "space_group": "Cmce", "property": "a calculation that gave no result", "of": {"calculation": "magnetocrystalline anisotropy", "settings": {"functional": "r2SCAN", "self-consistent": false}}, "method": {"name": "magnetocrystalline anisotropy, for the crystal as relaxed in r²SCAN+U (U = 2.4 eV on Ni and 1.7 eV on Mn)", "program": "dft"}, "notes": ["The remaining notes are on the crystal's structure and ground state.", "In our tests on oxides, the gap in r²SCAN with a U missed measured ones by 0.5 eV on average, and was about as often too wide as too narrow.", "r²SCAN+U can choose the wrong magnetic order, or give one to a crystal that really has none."], "caution": "The crystal's structure or ground state is in some doubt; see the notes after the results.", "structure": {"cell": {"a": 8.635, "b": 4.976, "c": 10.087}, "sites": [["Li", "8e", 0.25, 0.0802, 0.25], ["Ni", "4a", 0, 0, 0], ["Mn", "8d", 0.3372, 0, 0], ["O", "8f", 0, 0.1483, 0.5992], ["O", "16g", 0.1812, 0.1778, 0.8951]], "relaxed_in": "r²SCAN+U (U = 2.4 eV on Ni and 1.7 eV on Mn)", "starting_structure": "a measured one from the Crystallography Open Database"}, "ground_state": {"method": "r²SCAN+U", "program": "dft", "energy_above_hull_meV_per_atom": 85, "magnetic_order": "antiferromagnetic", "kind_of_order_is_decided_in_this_method": false}, "notes_on_the_results": {"notes": ["The anisotropy is not settled, since the spins' response to spin–orbit coupling comes out unstable. An unstable response may be the method's fault, or the calculated collinear order may be no minimum.", "The remaining notes are on the crystal's structure and ground state.", "The magnetic order is undecided, since the lowest states are too close to rank with confidence.", "The gap depends on the order: in r²SCAN+U and on the same k-points, another state, with a net moment of 4.0 μB per formula unit, has a gap that is 0.07 eV narrower."]}, "run_times": {"this_calculation": ["r²SCAN single point with force-theorem magnetic anisotropy, stopped by an error, 3 runs (22 atoms, 75 k-points, spin-polarised): 35 to 58 s each on 16 vCPUs (AMD EPYC), summing to 2.5 min."]}}